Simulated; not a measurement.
{"formula": "WMo2Cr", "space_group": "P4mm", "property": "electric field gradients and quadrupole couplings", "method": {"name": "r²SCAN", "program": "dft", "known_error": "In our tests on 74 crystals, none a known magnet or with a U, 83 quadrupole couplings lay typically 10% from the measured ones, but small ones can be far off, and in four salts with nearly degenerate d orbitals Fe's Mössbauer splittings were mostly 1.6 to 3 times too large."}, "notes": ["The gradients are for atoms at rest. Vzz is the tensor's principal value of largest size. A coupling is the size of eQVzz/h, for the isotope's tabulated quadrupole moment Q (Stone, IAEA, INDC(NDS)-0833, 2021). A site's number counts its element's sites in the structure's order.", "Spin–orbit coupling is left out, which can move the gradients at and beside W. In our tests it moved some heavy elements' by next to nothing, and Bi's in Bi₂Se₃ by over half.", "We haven't compared a gradient at W with measurement, so the known error doesn't cover it.", "The gradients are those of the magnetic state, whose order, uneven filling of the orbitals or slight distortion can give a site a gradient or an asymmetry that the structure's symmetry forbids. Where it makes a site's atoms differ, the largest is given. An NQR line leaves out the hyperfine field of that order, which would split it.", "The remaining notes are on the crystal's structure and ground state.", "r²SCAN puts the magnetic metals Cr, Fe and Co too low in energy beside many of their compounds, so one that has been made can seem unstable, most of all where that element is among its competing phases."], "caution": "Some of these results are doubtful; see the notes after them.", "structure": {"cell": {"a": 3.088, "c": 6.168}, "sites": [["W", "1a", 0, 0, 0], ["Mo", "1a", 0, 0, 0.483], ["Mo", "1b", 0.5, 0.5, 0.7393], ["Cr", "1b", 0.5, 0.5, 0.2406]], "relaxed_in": "r²SCAN", "starting_structure": "a calculated one from the Alexandria database"}, "values": {"sites": {"W": {"Vzz_1e21_V_per_m2": -0.76, "asymmetry": 0.0}, "Mo1": {"Vzz_1e21_V_per_m2": 0.36, "asymmetry": 0.0, "isotope": "95Mo", "quadrupole_coupling_size_MHz": 0.193, "highest_NQR_line_MHz": 0.058}, "Mo2": {"Vzz_1e21_V_per_m2": 2.06, "asymmetry": 0.0, "isotope": "95Mo", "quadrupole_coupling_size_MHz": 1.1, "highest_NQR_line_MHz": 0.33}, "Cr": {"Vzz_1e21_V_per_m2": -1.31, "asymmetry": 0.0, "Vzz_axis": "along c", "isotope": "53Cr", "quadrupole_coupling_size_MHz": 4.76, "highest_NQR_line_MHz": 2.38}}}, "ground_state": {"method": "r²SCAN", "program": "dft", "energy_above_hull_meV_per_atom": 119, "magnetic_order": "ferromagnetic", "kind_of_order_is_decided_in_this_method": false}, "notes_on_the_results": {"notes": ["By Löwdin's projections, Cr's d orbitals hold 5.19 electrons, and dxy + dx²−y² − (dxz + dyz)/2 − dz² is −0.05, with z along the axis of Vzz. These counts move charge from anions to cations, so they compare only between sites with like neighbours, and to about 0.03 electron. A positive imbalance makes Vzz more positive, but uneven p orbitals, which aren't counted, often outweigh it.", "At W, Mo1 and Mo2, a coarser mesh of k-points may change the gradient by up to a quarter, or by 0.04 × 10²¹ V/m² where it is small.", "The remaining notes are on the crystal's structure and ground state.", "The magnetic order is undecided, since the lowest states are too close to rank with confidence. DFT often gives a metal weak moments that the real one lacks, so this one's may not be real."]}, "run_times": {"this_property": ["r²SCAN single point with electric field gradients, 2 runs (4 atoms, spin-polarised): 85 s (6,498 k-points) and 3.4 min (16,848 k-points) on 16 vCPUs (Intel Xeon).", "r²SCAN single point (4 atoms, 3,584 k-points, spin-polarised): 2.1 min on 4 vCPUs (Intel Xeon).", "Together these used 85 vCPU-minutes."]}}